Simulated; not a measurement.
{"formula": "CsZn2UCl8", "space_group": "R-3", "property": "refractive index and optical absorption", "method": {"name": "r²SCAN+U by independent particles, moved to HSE06's gap, without excitons, local fields, phonons or spin–orbit coupling", "program": "dft", "known_error": "We have no test on magnets, and in our tests on 54 other crystals with direct gaps over 1.2 eV, it missed the refractive index measured below the gap by 3% on average."}, "notes": ["In a magnet one shift for all transitions is crude, and those within an ion's own shell, which colour many such crystals, are missing. With uranium, spin–orbit coupling could lower the edge by anything from almost nothing to about 1.2 eV, and no value from this spectrum is corrected for that. If p, d or f levels of uranium form a band edge, spin–orbit coupling mixes them, which can brighten a weak or forbidden transition, though not one that parity forbids. r²SCAN+U misplaces the f levels of uranium, so the transitions from or to them are unreliable.", "Spin–orbit coupling, which is left out, splits a partly filled f shell, and may change the gap and this spectrum markedly.", "The onsets share the error of HSE06's gap. We have no test on such magnets, and in our tests on four magnetic dioxides of actinides HSE06 missed the measured gap by 0.3 eV on average.", "Coordinates of k are in the reciprocal axes of the conventional cell.", "The remaining notes are on the crystal's structure and ground state.", "The ground state's moments on uranium are the spins alone, without the orbital moments that spin–orbit coupling brings. The real moments on uranium, and their order, may be quite different, or they may vanish.", "In our tests on UO₂, CeO₂ and CeF₃, the gap in r²SCAN+U was about 1 to 3 eV too narrow (against the measured gaps in Chen and Kaltsoyannis, J. Phys. Chem. C 126, 11426, 2022; Lukens et al., Chemical Science, 2023; and Itoh et al., Journal of Luminescence, 2009).", "With spin–orbit coupling a gap in r²SCAN+U is usually too narrow, so it needn't be nearer the real one than the gap without.", "r²SCAN+U can choose the wrong magnetic order, or give one to a crystal that really has none."], "caution": "The crystal's structure or ground state is in some doubt; see the notes after the results.", "values": {"refractive_index_at_long_wavelengths": 1.74, "electronic_permittivity": 3.04, "refractive_index_at_589_nm": 1.78, "refractive_index_at_589_nm_by_polarisation": {"across c": 1.78, "along c": 1.79}, "birefringence_at_long_wavelengths": 0.014, "birefringence_at_589_nm": 0.017, "abbe_number": 24, "onset_of_direct_absorption_at_1_per_μm_eV": 3.24, "onset_above_band_gap_eV": 0.01, "onset_of_direct_absorption_at_10_per_μm_eV": 6.2, "direct_absorption_at_589_nm_per_μm": 0, "efficiency_of_an_ideal_solar_cell_0.5_μm_thick_by_direct_absorption_percent": 2.6}, "structure": {"cell": {"a": 6.528, "c": 28.701}, "sites": [["Cs", "3a", 0, 0, 0], ["Zn", "6c", 0, 0, 0.2533], ["U", "3b", 0, 0, 0.5], ["Cl", "6c", 0, 0, 0.3294], ["Cl", "18f", -0.0007, 0.3464, 0.4435]], "relaxed_in": "r²SCAN+U (U = 1 eV on uranium)", "starting_structure": "a calculated one from the Alexandria database"}, "ground_state": {"method": "r²SCAN+U", "program": "dft", "energy_above_hull_meV_per_atom": 40, "magnetic_order": "ferromagnetic", "kind_of_order_is_decided_in_this_method": false}, "notes_on_the_results": {"notes": ["Every transition is moved up by 0.72 eV, which makes the least direct gap 3.23 eV, as in HSE06. That is also its band gap.", "The transition across r²SCAN+U's least direct gap, at the zone-boundary point k = (0, 0.5, 1), is weak: its Kane energy 2|p|²/m is 0.16 eV, as a mean over polarisations (0.20 across c and 0.07 along c). That is summed over the 2 transitions within about 0.03 eV of the lowest. No transition at that point up to 3.0 eV higher has a mean Kane energy of 1 eV.", "The polarisations' onsets lie close together: their spread, from where one reaches 1 per μm to where all do, is 0.01 eV.", "Up to 10 eV, the mean ε₂, smoothed by 0.1 eV, has peaks of 0.56 at 3.4 eV, 0.55 at 3.9 eV and 3.1 at 8.3 eV.", "The remaining notes are on the crystal's structure and ground state.", "The magnetic order is undecided, since the lowest states are too close to rank with confidence."]}, "run_times": {"this_property": ["HSE06 single point with band energies, 2 runs (12 atoms, 25 k-points, bands at 5 k-points, spin-polarised): 2.8 to 4.9 min each on 16 vCPUs.", "PBEsol+U single point, 4 runs (12 atoms, 16 k-points, spin-polarised): 15 s to 4.2 min each on 4 vCPUs (Intel Xeon), summing to 9.7 min.", "PBEsol+U search for the lowest filling of the orbitals (12 atoms, 16 k-points, spin-polarised, light settings): 6.3 min on 4 vCPUs (Intel Xeon).", "r²SCAN+U single point with independent-particle optics, 2 runs (12 atoms, 196 k-points, spin-polarised): 57 s (1 k-point for the optics, 39 empty bands) and 8.8 min (75 empty bands, k·p interpolation between the k-points) on 16 vCPUs (Intel Xeon).", "Together these used 5.7 vCPU-hours."]}}